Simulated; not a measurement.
{"formula": "LaCuTeSe", "space_group": "P2_1/c", "property": "effective masses", "method": {"name": "r²SCAN+rVV10 without spin–orbit coupling or phonons, as the bare bands' conductivity masses, averaged over each edge's carriers at 300 K", "program": "The DFT code and BoltzTraP2 26.3.1", "known_error": "In our tests against HSE06 with spin–orbit coupling, r²SCAN's mean masses were 8% off for the electrons of 12 semiconductors and 13% off for the holes of nine, which were mostly too light."}, "notes": ["A carrier's mass is the harmonic mean over directions.", "The distance to the next band is the least at one k-point, among the states within 0.1 eV of the edge.", "Spin–orbit coupling on its heavy atoms can change the masses markedly.", "The remaining notes are on the crystal's structure and ground state.", "r²SCAN+rVV10 puts Cu's and Ag's filled d levels too high, so such a compound's gap is typically 0.6 to 1.1 eV too narrow, and can close.", "With spin–orbit coupling a gap in r²SCAN+rVV10 is usually too narrow, so it needn't be nearer the real one than the gap without."], "structure": {"cell": {"a": 6.645, "b": 7.897, "c": 7.573, "beta": 94.96}, "sites": [["La", "4e", 0.1582, 0.0353, 0.2842], ["Cu", "4e", 0.4453, 0.655, 0.4549], ["Te", "4e", 0.3801, 0.1059, 0.7234], ["Se", "4e", 0.0967, 0.7254, 0.5002]], "relaxed_in": "r²SCAN+rVV10", "starting_structure": "a calculated one from the Open Quantum Materials Database"}, "values": {"electron_mass_mₑ": 0.41, "electron_masses_by_direction_mₑ": {"at 19° from the normal to the ab plane": 0.22, "along b": 0.46, "at 19° from a": 1.8}, "electron_density_of_states_mass_mₑ": 0.51, "effective_density_of_conduction_states_at_300_K_per_cm3": 9.1e+18, "conduction_bottom_at": "Γ", "distance_to_the_next_conduction_band_eV": 0.83, "hole_mass_mₑ": 0.47, "hole_masses_by_direction_mₑ": {"at 10° from [101]": 0.28, "along b": 0.68, "at 18° from [10−1]": 0.74}, "hole_density_of_states_mass_mₑ": 0.55, "effective_density_of_valence_states_at_300_K_per_cm3": 1e+19, "valence_top_at": "Γ", "distance_to_the_next_valence_band_eV": 0.0}, "ground_state": {"method": "r²SCAN+rVV10", "program": "dft", "energy_above_hull_meV_per_atom": 0, "magnetic_order": "none"}, "run_times": {"this_property": ["r²SCAN+rVV10 single point with band energies, 6 runs (16 atoms, 60 k-points): from 21 s (bands at 52 k-points) to 46 s (bands at 320 k-points) on 16 vCPUs (AMD EPYC), summing to 3.6 min.", "BoltzTraP2, band interpolation and Boltzmann transport (16 atoms, 5 bands, 698 irreducible k-points): 24 s on 4 vCPUs (AMD EPYC).", "Together these used 60 vCPU-minutes."]}}